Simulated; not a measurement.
{"material": "amorphous Ta₈₄Si₁₆ oxide", "family": "optical oxide films and glasses", "design": {"base": "Ta", "second": "Si", "second_percent": 16, "third": null, "third_percent": 0, "fourth": null, "fourth_percent": 0}, "nominal_atomic_percent": {"O": 70.76, "Si": 4.68, "Ta": 24.56}, "method": "One cell of this glass, which learned potentials quenched from the melt and DFT then relaxed. One cell's values scatter about the glass's. Springs kept the hot anions from pairing. So fast a quench leaves more disorder than a real glass has, and the composition may really crystallise or unmix. VASP then calculated the cells in r²SCAN+rVV10 at one k-point, without spin. A learned potential proposes how the ions follow a strain or a field, and directions in which it slides are pinned. That can leave one cell's modulus a fifth too high. The moduli are Voigt's averages, an upper bound. Neighbours are counted within 1.32 times the cation's usual distance to its three nearest anions, and their means are over the cations. The mean bond length averages each kind of bond's median. The formation energy is from the elements' crystals and molecules, with no correction. The electrons' responses are plain r²SCAN's. The spectrum is of independent electrons on a finer mesh, with the empty bands raised by HSE06's shift. Tauc's line is fitted where α is 30,000 to 200,000 per cm, and no gap is given where it ends well below the cells' lowest transitions. The index is at 633 nm, from ε∞ in a finite field, with that spectrum's dispersion.", "check_against_measurements": {"summary": "Against measurements on dense films and bulk glasses of oxides and oxynitrides, this method's mean error, and its root-mean-square error in a change, were: density 1% low and 5% (45 cases); Young's modulus 18% low and 21% (29 cases); index 1% high and 3% (34 cases); dielectric constant κ 3% low and 37% (76 cases); Tauc gap 13% low and 23% (31 cases, and 1 with no value). Over amorphous materials of all sorts, they were 1% high and 2% for 50 bond lengths, and 1% high and 13% for 53 coordination numbers. No formation energy or thermal conductivity was compared.", "properties": {"density": {"bar": "met", "least_change_taken_as_resolved": "12%"}, "Young's modulus": {"bar": "missed, with an error in a change of 21% (23% among films), against a bar of 11% and 64% for predicting no change", "least_change_taken_as_resolved": "26%"}, "refractive index": {"bar": "missed, with an error in a change of 4.1% among films, against a bar of 3.5% and 19% for predicting no change", "least_change_taken_as_resolved": "7%"}, "dielectric constant κ": {"bar": "missed, with an error in a change of 37% (45% among films), against a bar of 15% and 90% for predicting no change", "least_change_taken_as_resolved": "57%"}, "Tauc gap": {"bar": "missed, with an error in a change of 23%, against a bar of 9% and 39% for predicting no change", "least_change_taken_as_resolved": "26%"}, "mean bond length": {"bar": "missed, with an error in a change of 2.7% among films, against a bar of 2% and 22% for predicting no change", "least_change_taken_as_resolved": "4%"}, "mean coordination number": {"bar": "missed, with an error in a change of 13% (15% among films), against a bar of 10% and 69% for predicting no change", "least_change_taken_as_resolved": "17%"}}}, "atoms_in_the_cell": {"O": 70, "Si": 5, "Ta": 24}, "density_g_per_cm3": 6.413, "youngs_modulus_gpa": 90.555, "mean_coordination": 5.241, "mean_bond_length_angstrom": 1.909, "formation_energy_ev_per_atom": -3.016, "static_dielectric_constant": 14.638, "refractive_index": 1.978, "tauc_gap_ev": 4.661, "bulk_modulus_gpa": 49.774, "shear_modulus_gpa": 37.833, "electronic_dielectric_constant": 3.765, "hse06_gap_between_levels_at_gamma_ev": 4.529, "failures": [], "structure_from_the_learned_potential": {"cubic_cell_side_angstrom": 11.384, "positions_angstrom": {"O": [[10.162, 0.956, 2.812], [5.744, 3.773, 10.321], [3.217, 3.034, 5.271], [8.598, 5.624, 0.758], [5.169, 0.358, 9.328], [7.175, 4.684, 8.041], [1.59, 10.594, 8.859], [0.804, 7.013, 4.032], [10.795, 6.435, 10.489], [4.071, 9.759, 7.741], [10.471, 5.061, 4.265], [8.66, 4.042, 10.268], [9.056, 10.016, 2.363], [1.507, 6.434, 8.802], [7.481, 9.343, 4.756], [10.963, 2.565, 5.533], [5.798, 8.174, 9.113], [2.182, 9.108, 5.847], [2.748, 6.338, 6.469], [0.808, 11.349, 6.243], [6.376, 7.191, 6.576], [2.567, 4.127, 7.994], [9.424, 0.123, 5.546], [6.219, 7.623, 3.499], [8.398, 3.364, 3.539], [1.46, 4.511, 3.583], [6.765, 10.662, 7.149], [8.729, 0.822, 0.425], [8.292, 7.184, 8.577], [6.39, 5.46, 4.377], [7.31, 2.946, 1.012], [7.379, 10.318, 9.864], [10.157, 4.226, 8.007], [0.862, 8.606, 10.378], [3.21, 0.767, 6.969], [0.55, 5.159, 6.558], [3.94, 4.67, 3.109], [9.148, 9.764, 7.923], [8.659, 7.519, 3.454], [9.0, 8.134, 6.208], [10.365, 10.669, 10.023], [4.613, 7.265, 1.174], [4.897, 9.67, 10.745], [1.453, 1.566, 3.928], [9.998, 3.349, 1.369], [8.578, 3.157, 6.376], [5.031, 0.497, 4.916], [11.365, 10.462, 1.13], [5.984, 10.152, 2.719], [3.359, 1.843, 10.355], [4.212, 2.007, 2.932], [1.963, 2.781, 1.531], [6.032, 2.83, 5.363], [0.817, 1.135, 10.705], [3.663, 7.319, 3.849], [7.267, 1.177, 3.06], [4.849, 2.698, 7.809], [5.168, 0.633, 1.069], [2.596, 10.746, 0.132], [2.917, 4.232, 10.588], [0.192, 3.877, 10.762], [7.165, 8.447, 0.88], [11.343, 10.446, 3.8], [11.311, 5.779, 1.806], [6.111, 5.244, 1.616], [6.455, 6.328, 10.499], [4.745, 5.592, 8.564], [8.564, 1.57, 8.846], [8.524, 5.523, 5.673], [10.86, 7.81, 8.223]], "Si": [[1.823, 5.455, 7.543], [0.351, 7.327, 9.525], [9.347, 8.13, 7.843], [0.301, 5.587, 3.364], [10.505, 10.752, 2.449]], "Ta": [[7.507, 8.992, 2.702], [8.36, 10.185, 6.21], [10.337, 5.059, 0.347], [4.173, 0.23, 10.991], [5.697, 10.095, 8.65], [1.682, 2.797, 11.103], [4.164, 3.894, 9.197], [5.558, 0.602, 3.064], [2.682, 3.044, 3.343], [10.375, 4.243, 5.99], [8.752, 0.133, 10.089], [0.809, 10.543, 10.773], [2.318, 7.448, 5.048], [5.018, 6.135, 2.848], [7.591, 7.097, 4.95], [4.433, 1.968, 6.108], [5.702, 7.974, 11.234], [7.446, 3.92, 4.977], [11.382, 0.749, 4.801], [8.746, 2.143, 1.963], [2.347, 10.545, 7.216], [7.043, 4.577, 0.118], [8.563, 3.48, 8.484], [6.453, 6.471, 8.301]]}}, "structure_relaxed_by_dft": {"cubic_cell_side_angstrom": 11.321, "positions_angstrom": {"O": [[10.162, 0.951, 2.82], [5.742, 3.709, 10.227], [3.19, 3.075, 5.263], [8.508, 5.603, 0.812], [5.161, 0.39, 9.246], [7.176, 4.685, 7.993], [1.624, 10.516, 8.865], [0.829, 6.963, 3.966], [10.684, 6.415, 10.393], [4.035, 9.702, 7.674], [10.371, 5.088, 4.213], [8.66, 4.059, 10.231], [9.032, 9.963, 2.358], [1.507, 6.398, 8.758], [7.426, 9.306, 4.714], [10.899, 2.598, 5.438], [5.691, 8.116, 9.081], [2.101, 9.057, 5.827], [2.77, 6.271, 6.438], [0.72, 11.31, 6.308], [6.335, 7.187, 6.547], [2.511, 4.055, 7.975], [9.353, 0.196, 5.492], [6.205, 7.584, 3.455], [8.348, 3.338, 3.506], [1.369, 4.42, 3.503], [6.704, 10.641, 7.094], [8.714, 0.771, 0.414], [8.226, 7.218, 8.565], [6.328, 5.446, 4.372], [7.274, 2.884, 0.997], [7.319, 10.209, 9.823], [10.145, 4.161, 7.969], [0.922, 8.525, 10.372], [3.144, 0.773, 6.908], [0.535, 5.188, 6.507], [3.849, 4.671, 3.111], [9.086, 9.797, 7.896], [8.642, 7.478, 3.445], [8.942, 8.147, 6.194], [10.334, 10.509, 10.012], [4.58, 7.218, 1.171], [4.854, 9.657, 10.682], [1.499, 1.504, 3.954], [9.957, 3.322, 1.36], [8.527, 3.149, 6.352], [4.985, 0.429, 4.889], [0.044, 10.38, 1.178], [5.934, 10.076, 2.649], [3.334, 1.858, 10.206], [4.221, 2.016, 2.931], [1.958, 2.697, 1.505], [5.995, 2.767, 5.251], [0.798, 1.113, 10.616], [3.69, 7.333, 3.863], [7.282, 1.108, 3.066], [4.855, 2.667, 7.728], [5.192, 0.694, 1.043], [2.611, 10.741, 0.198], [2.925, 4.23, 10.577], [0.177, 3.856, 10.662], [7.168, 8.393, 0.83], [11.293, 10.354, 3.848], [11.233, 5.77, 1.737], [6.016, 5.143, 1.613], [6.41, 6.278, 10.449], [4.714, 5.522, 8.507], [8.549, 1.533, 8.816], [8.478, 5.509, 5.663], [10.818, 7.845, 8.19]], "Si": [[1.822, 5.413, 7.502], [0.36, 7.298, 9.478], [9.293, 8.155, 7.832], [0.272, 5.567, 3.293], [10.489, 10.673, 2.479]], "Ta": [[7.482, 8.935, 2.656], [8.301, 10.181, 6.157], [10.23, 5.026, 0.298], [4.175, 0.258, 10.927], [5.655, 10.045, 8.59], [1.666, 2.781, 11.017], [4.13, 3.815, 9.156], [5.544, 0.586, 3.053], [2.646, 3.003, 3.332], [10.297, 4.265, 5.933], [8.723, 0.062, 10.016], [0.84, 10.462, 10.745], [2.307, 7.399, 5.029], [4.968, 6.106, 2.847], [7.546, 7.087, 4.934], [4.389, 1.941, 6.048], [5.663, 7.94, 11.164], [7.39, 3.894, 4.941], [11.303, 0.754, 4.809], [8.716, 2.09, 1.944], [2.3, 10.478, 7.181], [6.996, 4.535, 0.13], [8.537, 3.441, 8.442], [6.402, 6.436, 8.271]]}}, "run_times": ["melt and quench on the learned potential PET-MAD-S 1.6, 6 runs (96 to 99 atoms): 4,028 to 7,555 s each on 4 vCPUs (AMD EPYC, Intel Xeon).", "r²SCAN+rVV10 relaxation in VASP, 6 runs (96 to 99 atoms): 290 to 2,237 s each on 16 vCPUs (AMD EPYC, Intel Xeon).", "r²SCAN response to a field in VASP, 4 runs (96 to 99 atoms): 1,345 to 3,105 s each on 16 vCPUs (AMD EPYC, Intel Xeon).", "r²SCAN response to a field in VASP (again, by damped steps, as the Born charges had missed their sum rule), 3 runs (96 to 99 atoms): 4,048 to 5,493 s each on 16 vCPUs (AMD EPYC).", "r²SCAN+rVV10 force constants in VASP, 4 runs (96 to 99 atoms): 587 to 906 s each on 16 vCPUs (AMD EPYC, Intel Xeon).", "r²SCAN+rVV10 elastic constants in VASP, 5 runs (96 to 99 atoms): 754 to 1,738 s each on 16 vCPUs (AMD EPYC, Intel Xeon).", "HSE06 levels in VASP, 4 runs (96 to 99 atoms): 194 to 277 s each on 16 vCPUs (AMD EPYC, Intel Xeon).", "r²SCAN optical spectrum in VASP, 4 runs (96 to 99 atoms): 544 to 1,237 s each on 16 vCPUs (AMD EPYC, Intel Xeon).", "r²SCAN+rVV10 elastic constants in VASP, with no result: 1,776 s on 16 vCPUs (AMD EPYC)."]}